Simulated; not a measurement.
{"formula": "Y2FeNi", "space_group": "Amm2", "property": "electric field gradients and quadrupole couplings", "method": {"name": "r²SCAN", "program": "our DFT code", "known_error": "In our tests on 74 crystals, none a known magnet or with a U, 83 quadrupole couplings lay typically 10% from the measured ones, but small ones can be far off, and in four salts with nearly degenerate d orbitals Fe's Mössbauer splittings were mostly 1.6 to 3 times too large."}, "notes": ["The gradients are for atoms at rest. Vzz is the tensor's principal value of largest size. A coupling is the size of eQVzz/h, for the isotope's tabulated quadrupole moment Q (Stone, IAEA, INDC(NDS)-0833, 2021). A site's number counts its element's sites in the structure's order.", "The gradient at Ni is less sure than the known error says. In our repeats of gradients over 0.3 × 10²¹ V/m² that passed our other checks, our DFT code's and VASP's sizes differed by over a quarter at 17 of 48 sites of Ni and 12 of 44 of Ir, against 4% of all others.", "The gradients are those of the magnetic state, whose order, uneven filling of the orbitals or slight distortion can give a site a gradient or an asymmetry that the structure's symmetry forbids. Where it makes a site's atoms differ, the largest is given. An NQR line leaves out the hyperfine field of that order, which would split it.", "The remaining notes are on the crystal's structure and ground state.", "r²SCAN puts the magnetic metals Cr, Fe and Co too low in energy beside many of their compounds, so one that has been made can seem unstable, most of all where that element is among its competing phases.", "r²SCAN can give a metal moments that are too large, or that the real one lacks, and can choose the wrong order."], "caution": "Some of these results are doubtful; see the notes after them.", "structure": {"cell": {"a": 3.917, "b": 4.09, "c": 10.647}, "sites": [["Y", "2a", 0, 0, 0], ["Y", "2b", 0.5, 0, 0.2902], ["Fe", "2a", 0, 0, 0.7014], ["Ni", "2b", 0.5, 0, 0.5842]], "relaxed_in": "r²SCAN", "starting_structure": "a calculated one from the Alexandria database"}, "values": {"sites": {"Y1": {"Vzz_1e21_V_per_m2": -3.53, "asymmetry": 0.03}, "Y2": {"Vzz_1e21_V_per_m2": -1.75, "asymmetry": 0.3}, "Fe": {"Vzz_1e21_V_per_m2": 5.79, "asymmetry": 0.72}, "Ni": {"Vzz_1e21_V_per_m2": -3.08, "asymmetry": 0.22, "Vzz_axis": "along c", "isotope": "61Ni", "quadrupole_coupling_size_MHz": 12.1, "highest_NQR_line_MHz": 6.07}}}, "ground_state": {"method": "r²SCAN", "program": "our DFT code", "energy_above_hull_meV_per_atom": 85, "magnetic_order": "antiferromagnetic"}, "notes_on_the_results": {"notes": ["By Löwdin's projections, Ni's d orbitals hold 8.85 electrons, and dxy + dx²−y² − (dxz + dyz)/2 − dz² is −0.07, with z along the axis of Vzz. These counts move charge from anions to cations, so they compare only between sites with like neighbours, and to about 0.03 electron. A positive imbalance makes Vzz more positive, but uneven p orbitals, which aren't counted, often outweigh it.", "At Y1, Y2 and Fe, a coarser mesh of k-points may change the gradient by up to a quarter, or by 0.04 × 10²¹ V/m² where it is small."]}, "run_times": {"this_property": ["Our DFT code, r²SCAN single point with electric field gradients, 2 runs (8 atoms, spin-polarised): 40 s (1,024 k-points) and 89 s (2,400 k-points) on 16 vCPUs (AMD EPYC).", "Our DFT code, r²SCAN single point (8 atoms, 1,248 k-points, spin-polarised): 60 s on 16 vCPUs (AMD EPYC).", "Together these used 50 vCPU-minutes."]}}